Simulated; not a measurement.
{"formula": "LaMgAu4Sn2", "space_group": "R-3m", "property": "electric field gradients and quadrupole couplings", "method": {"name": "r²SCAN", "program": "dft", "known_error": "These runs use's own PAW data, which differ from the ground state's."}, "notes": ["The gradients are for atoms at rest. Vzz is the tensor's principal value of largest size. A coupling is the size of eQVzz/h, for the isotope's tabulated quadrupole moment Q (Stone, IAEA, INDC(NDS)-0833, 2021). A site's number counts its element's sites in the structure's order.", "Spin–orbit coupling is left out, which can move the gradients at and beside Au and Sn. In our tests it moved some heavy elements' by next to nothing, and Bi's in Bi₂Se₃ by over half."], "caution": "Some of these results are doubtful; see the notes after them.", "values": {"sites": {"La": {"Vzz_1e21_V_per_m2": 2.57, "asymmetry": 0.0, "isotope": "139La", "quadrupole_coupling_size_MHz": 12.8, "highest_NQR_line_MHz": 2.74}, "Mg": {"Vzz_1e21_V_per_m2": 0.81, "asymmetry": 0.0, "isotope": "25Mg", "quadrupole_coupling_size_MHz": 3.88, "highest_NQR_line_MHz": 1.17}, "Au1": {"Vzz_1e21_V_per_m2": -2.54, "asymmetry": 0.0, "Vzz_axis": "along c (towards a neighbouring Sn)", "isotope": "197Au", "quadrupole_coupling_size_MHz": 33.5, "highest_NQR_line_MHz": 16.8}, "Au2": {"Vzz_1e21_V_per_m2": 23.1, "asymmetry": 0.0, "Vzz_axis": "along c (towards a neighbouring Mg)", "isotope": "197Au", "quadrupole_coupling_size_MHz": 306, "highest_NQR_line_MHz": 153}, "Sn": {"Vzz_1e21_V_per_m2": 2.61, "asymmetry": 0.0}}}, "structure": {"cell": {"a": 4.742, "c": 26.677}, "sites": [["La", "3a", 0, 0, 0], ["Mg", "3b", 0, 0, 0.5], ["Au", "6c", 0, 0, 0.142], ["Au", "6c", 0, 0, 0.3951], ["Sn", "6c", 0, 0, 0.2483]], "relaxed_in": "r²SCAN", "starting_structure": "a calculated one from the Alexandria database"}, "ground_state": {"method": "r²SCAN", "program": "dft", "energy_above_hull_meV_per_atom": 44, "magnetic_order": "none"}, "notes_on_the_results": {"notes": ["At Au1, a coarser mesh of k-points changes the gradient by 5%.", "By Löwdin's projections in the DFT code, Au1's d orbitals hold 9.75 electrons, and dxy + dx²−y² − (dxz + dyz)/2 − dz² is +0.03, with z along the axis of Vzz; Au2's d orbitals hold 9.65 electrons, and dxy + dx²−y² − (dxz + dyz)/2 − dz² is −0.04, with z along the axis of Vzz. These counts move charge from anions to cations, so they compare only between sites with like neighbours, and to about 0.03 electron. A positive imbalance makes Vzz more positive, but uneven p orbitals, which aren't counted, often outweigh it.", "The gradient at Au1 and Au2 is less sure than the known error says. Those of linear gold(I) were 11 to 38% too small, and those of square-planar gold(III) up to 1.9 mm/s off, most of all where the measured one is near zero.", "At La, Mg and Sn, a coarser mesh of k-points may change the gradient by up to a quarter, or by 0.04 × 10²¹ V/m² where it is small."]}, "run_times": {"this_property": ["r²SCAN single point with electric field gradients (8 atoms, 2,916 k-points): 2.2 min on 4 vCPUs (Intel Xeon).", "r²SCAN single point with electric field gradients on a coarser k-mesh as a check (8 atoms, 1,323 k-points): 68 s on 4 vCPUs (Intel Xeon).", "r²SCAN single point (8 atoms, 578 k-points): 24 s on 4 vCPUs (AMD EPYC).", "Together these used 15 vCPU-minutes."]}}